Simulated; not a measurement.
{"formula": "SrMg3SiN4", "space_group": "I4_1/a", "property": "relaxed structure and ground state", "method": {"name": "PBEsol", "program": "VASP 6.6.1", "in_general": "The crystal is relaxed with density functional theory in VASP, a plane-wave PAW code, using PBEsol, a GGA functional, with spin. DFT starts from a learned potential's guess (PET-MAD or PET-OMat) where that lies near the starting structure, and from the starting structure too where the guess goes far. A few collinear magnetic orders are tried wherever a moment survives, and the relaxation keeps the starting symmetry unless such an order lowers it. All this is at 0 K, for perfectly ordered crystals, without zero-point energy, spin–orbit coupling, a Hubbard U or long-range dispersion forces. VASP gives the energies, forces and stresses, and our own optimiser moves the atoms and the cell, with the stress corrected for the finite cutoff."}, "structure": {"origin_choice": 2, "cell": {"a": 11.516, "c": 13.544}, "sites": [["Sr", "16f", 0.2392, 0.0128, 0.3272], ["Mg", "16f", 0.0025, 0.3891, 0.8207], ["Mg", "16f", 0.0203, 0.4099, 0.5603], ["Mg", "16f", 0.0265, 0.4043, 0.062], ["Si", "16f", 0.036, 0.4273, 0.3059], ["N", "16f", 0.0438, 0.0961, 0.4166], ["N", "16f", 0.054, 0.0757, 0.1997], ["N", "16f", 0.0815, 0.0752, 0.6858], ["N", "16f", 0.0942, 0.0851, 0.9491]], "relaxed_in": "PBEsol", "starting_structure": "a measured one from the Crystallography Open Database", "before_relaxation": {"space_group": "I4_1/a", "origin_choice": 2, "cell": {"a": 11.495, "c": 13.512}, "sites": [["Sr", "16f", 0.2409, 0.0068, 0.3196], ["Mg", "16f", 0.0063, 0.3931, 0.8193], ["Mg", "16f", 0.0213, 0.4104, 0.5607], ["Mg", "16f", 0.0249, 0.4056, 0.0623], ["Si", "16f", 0.0331, 0.4247, 0.3075], ["N", "16f", 0.0473, 0.0947, 0.4196], ["N", "16f", 0.0554, 0.0783, 0.1985], ["N", "16f", 0.0786, 0.0765, 0.6862], ["N", "16f", 0.0904, 0.0852, 0.9469]]}}, "values": {"volume_Å3_per_atom": 12.47, "density_g_per_cm3": 3.62, "formation_energy_eV_per_atom": -1.089, "band_gap_eV": 2.53, "least_direct_gap_eV": 2.85, "magnetic_order": "none"}, "measured": ["Measured at an unlisted temperature: a = 11.495 Å and c = 13.512 Å (Schmiechen et al., Chemistry of Materials, 2014; COD 4001936). The relaxed volume is 0.6% larger. In the measured cell, the relaxed fractional coordinates put every atom within 0.13 Å of its measured place."], "notes_on_the_results": {"notes": ["Relaxed SrMg₃SiN₄: space group I4_1/a, 72 atoms in the primitive cell, 12.47 Å³ per atom, 3.62 g/cm³", "Neighbours: Sr has 8 N (7 at 2.64 to 2.99 and 1 at 3.47 Å), 7 Mg at 3.18 to 3.39 Å, 3 Si (1 at 3.20, 1 at 3.23 and 1 at 3.26 Å) and 2 Sr at 3.40 Å [2 more N at 3.72 to 3.74 Å]. Mg1 has 5 N (4 at 2.07 to 2.25 and 1 at 2.78 Å) and 1 Si at 2.76 Å. Mg2 has 4 N at 2.00 to 2.18 Å [MgN₄, with angles of 83 to 125°]. Mg3 has 4 N at 2.06 to 2.23 Å [MgN₄, with angles of 96 to 122°]. Si has 4 N (2 at 1.77 and 2 at 1.78 Å) [SiN₄ tetrahedron, angles 104 to 117°]. N1 has 1 Si at 1.78 Å, 4 Mg (3 at 2.07 to 2.18 and 1 at 2.78 Å) and 2 Sr at 2.73 and 3.47 Å. N2 and N4 have 1 Si at 1.77 Å, 3 Mg at 2.06 to 2.25 Å and 2 Sr at 2.64 to 2.86 Å. N3 has 1 Si at 1.78 Å, 3 Mg (1 at 2.00, 1 at 2.07 and 1 at 2.11 Å) and 2 Sr at 2.66 and 2.99 Å. The shortest Mg–Mg distance is 2.68 Å and Mg–Si 2.69 Å.", "Formation energy: −1.089 eV per atom, from fcc Sr (space group Fm-3m), hcp Mg (space group P6_3/mmc), Si (space group Fd-3m) and N₂ molecules.", "Magnetism: no moments survive from a start with parallel spins.", "Band gap (PBEsol): 2.53 eV, indirect, from a point near k = (0, 0, 0.83) to Γ. The least direct gap is 2.85 eV, at Γ. Here k is in the reciprocal axes of the conventional cell."]}, "run_times": {"this_calculation": ["The learned potential PET-MAD, first guess at the structure, which DFT may not use (72 atoms): 14 s on 4 vCPUs (AMD EPYC).", "VASP, PBEsol single point, 2 runs (72 atoms): 7.2 min (2×2×2 k-mesh, spin-polarised, light settings) and 9.7 min (3×3×3 k-mesh) on 32 vCPUs (AMD EPYC).", "The learned potential PET-OMat, finite-difference Hessian to precondition DFT's relaxation (72 atoms): 14 s on 4 vCPUs (Intel Xeon).", "VASP, PBEsol relaxation (72 atoms, 2×2×2 k-mesh, 5 steps): 29 min on 32 vCPUs (AMD EPYC).", "VASP, PBEsol single point with band energies (72 atoms, 16 k-points, bands at 36 k-points): 37 min on 32 vCPUs (AMD EPYC).", "Together these used 44 vCPU-hours."]}}